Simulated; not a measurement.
{"material": "Ca₅Au₂ on InAs(001)", "family": "metallic compounds on III–V and II–VI semiconductors", "design": {"semiconductor": "InAs", "face": "(001)", "contact": "Ca5Au2"}, "name": "Ca₅Au₂ on InAs(001)", "semiconductor": "InAs", "semiconductor_face": "(001)", "contact": "Ca5Au2", "contact_structure": "relaxed from COD 1510371", "contact_space_group": "C2/c", "spin": "none, so any magnetic order is left out", "terminating_element": null, "segregated_element": null, "method": "Periodic cells of alternating semiconductor and contact, each with two interfaces and its own orientation of the contact, which takes the strain. The learned potential PET-MAD chose each cell's endings and arrangement. Our DFT code then relaxed all but the semiconductor's middle in r²SCAN (PAW, 480 eV). A barrier joins r²SCAN's Fermi level to the bulk's HSE06 band edges through the electrostatic potential in that middle, with spin–orbit coupling in the valence edge. It and the interface energy are means of the cell's two interfaces. The interface energy is against the bulk semiconductor and the strained contact, whose strain energy is the learned potential's, at the chemical potentials given, which are in the middle of any range that is left free, and against the pure element for any added atoms. That with no reservoir has each cell at the potentials that favour it least, of those that the two crystals allow. A relaxation has settled once its forces are under 0.12 eV/Å and the next step promises under 0.03 eV, or once they are under 0.35 eV/Å and two steps have gained under 0.03 eV.", "check_against_measurements": {"summary": "This method failed its comparison with measurements on such contacts. Against 47 published barriers of cleanly laid contacts on III–V crystals, nearly all pure metals and two on an antimony-covered face, it was 0.30 eV off (root mean square), and 0.19 eV too low on average. The difference between two contacts on one crystal was 0.22 eV off, which is worse than the 0.17 eV of predicting none, though the difference between two semiconductors under one metal did beat that. These compounds, the ordered alloys and interface energies are unchecked. So these values are this method's, and aren't known to be a real contact's.", "properties": {}}, "notes": ["arsenic's chemical potential is against its layers as r²SCAN relaxed them, which lie much further apart than in grey arsenic", "every interface is clean and at 0 K; the search lets the outer 3 to 4 Å of each crystal mix, which for a reactive metal can take up most or all of the contact, as that may be only 11 Å thick", "the search is short and can miss the lowest arrangement, and the barriers have no image lowering or band bending", "the k-mesh is shifted to leave out the zone's centre, so states at a band's very edge aren't sampled; a negative barrier means that the Fermi level lies in the band, and its size is rough", "VASP supplied the band edges' small steps from the k-mesh to the true extrema, and the spin–orbit shift"], "caution": "Some of these results are doubtful; see the notes after them.", "electron_barrier_eV": -0.74, "hole_barrier_eV": 0.99, "hse06_band_gap_eV": 0.25, "interface_energy_J_per_m2": -1.85, "interface_energy_with_no_reservoir_J_per_m2": -1.42, "values_are": "means over the cells", "cells_without_a_result": 0, "barrier_standard_error_eV": 0.14, "barrier_standard_error_is": "from the 0.14 eV by which such a contact's cells usually scatter", "chemical_potentials_against_the_elements_eV": {"In": -0.39, "As": -0.39, "Ca": -0.4, "Au": -1.0}, "cells": [{"contact_face": "(001)", "contact_strains_percent": [2.4, -5.9], "area_angstrom2": 111.9, "formula": "As57Au12Ca36In48", "electron_barrier_eV": -0.74, "hole_barrier_eV": 0.99, "interface_energy_J_per_m2": -1.85, "rough_electron_barriers_at_the_semiconductors_upper_and_lower_faces_from_the_field_in_its_middle_eV": [-0.64, -0.84], "k_mesh": [4, 2, 1], "largest_force_eV_per_angstrom": 0.075, "relaxation_settled": true, "thickest_mixed_layer_angstrom": 8.4, "contact_atoms": 48, "contact_atoms_over_3.6_angstrom_from_the_semiconductors": 9, "structure_from_the_learned_potential": {"lattice_angstrom": [[-8.638, 0.0, 0.0], [-4.319, -12.957, 0.0], [-1.568, 0.472, 38.505]], "species": ["Au", "As", "Au", "As", "Au", "As", "Ca", "Ca", "Ca", "Ca", "As", "Ca", "Au", "As", "In", "Ca", "As", "As", "In", "Ca", "In", "Ca", "In", "In", "In", "Ca", "Ca", "As", "As", "As", "As", "As", "As", "In", "In", "In", "In", "In", "In", "As", "As", "As", "As", "As", "As", "In", "In", "In", "In", "In", "In", "As", "As", "As", "As", "As", "As", "In", "In", "In", "In", "In", "In", "As", "As", "As", "As", "As", "As", "In", "In", "In", "In", "In", "In", "As", "As", "As", "As", "As", "As", "In", "In", "In", "In", "In", "In", "As", "As", "As", "As", "As", "As", "In", "In", "In", "In", "In", "In", "As", "As", "As", "As", "As", "As", "Ca", "In", "In", "In", "In", "In", "Ca", "Ca", "As", "As", "In", "Ca", "As", "As", "Ca", "Ca", "Ca", "Ca", "As", "Ca", "As", "Ca", "Au", "Au", "Au", "As", "As", "Au", "Ca", "Ca", "Ca", "Ca", "Ca", "Ca", "Ca", "Ca", "Au", "Au", "Au", "Au", "Ca", "Ca", "Ca", "Ca", "Ca", "Ca", "Ca", "Ca"], "cartesian_positions_angstrom": [[-11.096, -13.449, -17.411], [-4.752, -8.514, -17.078], [-2.661, -1.4, -16.356], [-2.728, -5.184, -18.769], [-6.118, -11.006, -16.401], [-6.418, -4.338, -16.302], [-3.239, -6.338, -16.001], [-6.776, -7.372, -15.118], [-12.741, -12.816, -14.632], [-7.693, -12.546, -14.045], [-9.722, -7.672, -14.68], [-4.439, -3.273, -14.443], [-1.546, -2.37, -13.983], [-6.053, -10.192, -13.821], [-7.661, -3.31, -13.968], [-3.559, -8.772, -13.116], [-10.348, -11.396, -13.52], [-4.464, -6.015, -13.303], [-6.99, -5.658, -12.188], [-8.498, -9.137, -12.357], [-5.91, -1.145, -12.451], [-10.209, -5.456, -12.741], [-3.074, -2.098, -11.704], [-5.61, -10.825, -11.248], [-11.44, -10.975, -10.988], [-8.587, -2.299, -10.886], [-4.34, -6.311, -10.408], [-2.16, -0.086, -10.073], [-2.205, -4.229, -10.064], [-6.405, -8.513, -10.123], [-10.757, -8.474, -10.209], [-6.445, -4.137, -9.989], [-6.482, -0.279, -9.89], [-8.589, -8.624, -8.544], [-8.595, -12.884, -8.437], [-8.572, -4.477, -8.402], [-4.297, -8.754, -8.405], [-4.304, -4.073, -8.301], [-0.069, -0.108, -8.312], [-8.651, -6.571, -6.891], [-8.65, -2.287, -6.872], [-4.302, -6.453, -6.971], [-4.308, -2.0, -6.816], [-8.641, -10.736, -6.94], [-4.311, -10.864, -6.892], [-6.478, -10.797, -5.344], [-6.478, -6.478, -5.344], [-10.797, -10.797, -5.344], [-2.16, -6.478, -5.344], [-2.16, -2.16, -5.344], [-6.478, -2.16, -5.344], [-6.478, -8.638, -3.818], [-6.478, -4.319, -3.818], [-10.797, -8.638, -3.818], [-2.16, -4.319, -3.818], [-2.16, 0.0, -3.818], [-6.478, 0.0, -3.818], [0.0, 0.0, -2.29], [-4.319, -8.638, -2.29], [-4.319, 0.0, -2.29], [-8.638, -8.638, -2.29], [-8.638, -4.319, -2.29], [-4.319, -4.319, -2.29], [-4.319, -10.797, -0.764], [-4.319, -6.478, -0.764], [-8.638, -10.797, -0.764], [-8.638, -6.478, -0.764], [-8.638, -2.16, -0.764], [-4.319, -2.16, -0.764], [-6.478, -2.16, 0.764], [-10.797, -10.797, 0.764], [-2.16, -2.16, 0.764], [-6.478, -10.797, 0.764], [-6.478, -6.478, 0.764], [-10.797, -6.478, 0.764], [-6.478, 0.0, 2.29], [-10.797, -8.638, 2.29], [-2.16, 0.0, 2.29], [-6.478, -8.638, 2.29], [-6.478, -4.319, 2.29], [-2.16, -4.319, 2.29], [-4.319, -4.319, 3.818], [-4.319, 0.0, 3.818], [-8.638, -4.319, 3.818], [0.0, 0.0, 3.818], [-4.319, -8.638, 3.818], [-8.638, -8.638, 3.818], [-4.319, -2.16, 5.344], [-8.638, -10.797, 5.344], [-8.638, -2.16, 5.344], [-4.319, -10.797, 5.344], [-4.319, -6.478, 5.344], [-8.638, -6.478, 5.344], [-2.149, -6.447, 6.846], [-2.156, -2.208, 6.847], [-6.499, -6.521, 6.886], [-6.486, -2.192, 6.817], [-10.814, -10.768, 6.819], [-6.447, -10.69, 6.9], [-10.922, -8.634, 8.362], [-6.562, -4.292, 8.412], [-2.163, -0.016, 8.422], [-10.668, -12.95, 8.424], [-2.273, -4.31, 8.484], [-6.326, -8.607, 8.617], [-4.496, -5.678, 9.747], [-8.737, -8.951, 9.743], [-8.535, -11.908, 9.831], [-12.899, -12.896, 9.854], [-8.699, -4.793, 9.942], [-3.986, -8.588, 10.492], [-5.909, -2.152, 10.419], [-2.548, -2.346, 10.683], [-8.495, -2.26, 11.45], [-4.091, -10.993, 11.679], [-9.331, -7.065, 11.866], [-6.792, -9.98, 12.014], [-4.59, -4.094, 12.218], [-3.673, -0.019, 12.284], [-10.155, -11.047, 12.952], [-7.398, -4.506, 12.938], [-3.896, -6.652, 13.354], [-0.707, -0.276, 13.312], [-6.959, -7.42, 13.567], [-4.258, -2.043, 14.286], [-8.347, -9.383, 14.57], [-9.446, -6.752, 15.129], [-10.363, -12.577, 15.546], [-2.438, -4.213, 15.624], [-4.191, -11.177, 15.316], [-1.61, -1.329, 15.807], [-3.401, -7.435, 16.396], [-5.884, -2.045, 16.966], [-5.158, -5.059, 16.771], [-7.382, -11.856, 15.879], [-10.508, -9.839, 16.836], [-8.452, -3.426, 16.746], [-5.849, -8.764, 15.916], [-3.118, -2.378, 18.031], [-1.889, -5.854, 18.407], [0.358, 0.01, 17.699], [-7.624, -6.745, 17.511], [-4.861, 0.398, 18.217], [-1.876, -8.508, 20.226], [-0.463, -2.392, 19.525], [-7.829, -9.268, 19.3], [-6.122, -2.201, 20.207], [-4.549, -7.867, 19.114], [-2.431, 0.403, 20.172], [-7.23, -5.522, 20.032], [-10.114, -11.585, 20.726], [-3.833, -9.516, 22.358], [-2.233, -3.285, 21.705]]}, "structure_relaxed_in_r2scan": {"lattice_angstrom": [[-8.638, 0.0, 0.0], [-4.319, -12.957, 0.0], [-1.605, 0.48, 38.501]], "species": ["Au", "As", "Au", "As", "Au", "As", "Ca", "Ca", "Ca", "Ca", "As", "Ca", "Au", "As", "In", "Ca", "As", "As", "In", "Ca", "In", "Ca", "In", "In", "In", "Ca", "Ca", "As", "As", "As", "As", "As", "As", "In", "In", "In", "In", "In", "In", "As", "As", "As", "As", "As", "As", "In", "In", "In", "In", "In", "In", "As", "As", "As", "As", "As", "As", "In", "In", "In", "In", "In", "In", "As", "As", "As", "As", "As", "As", "In", "In", "In", "In", "In", "In", "As", "As", "As", "As", "As", "As", "In", "In", "In", "In", "In", "In", "As", "As", "As", "As", "As", "As", "In", "In", "In", "In", "In", "In", "As", "As", "As", "As", "As", "As", "Ca", "In", "In", "In", "In", "In", "Ca", "Ca", "As", "As", "In", "Ca", "As", "As", "Ca", "Ca", "Ca", "Ca", "As", "Ca", "As", "Ca", "Au", "Au", "Au", "As", "As", "Au", "Ca", "Ca", "Ca", "Ca", "Ca", "Ca", "Ca", "Ca", "Au", "Au", "Au", "Au", "Ca", "Ca", "Ca", "Ca", "Ca", "Ca", "Ca", "Ca"], "cartesian_positions_angstrom": [[-11.097, -13.442, -17.424], [-4.741, -8.535, -17.016], [-2.619, -1.383, -16.375], [-2.739, -5.203, -18.783], [-6.134, -10.973, -16.396], [-6.458, -4.292, -16.324], [-3.25, -6.309, -15.999], [-6.779, -7.319, -15.092], [-12.761, -12.803, -14.691], [-7.696, -12.531, -14.048], [-9.736, -7.659, -14.694], [-4.436, -3.276, -14.436], [-1.523, -2.352, -14.001], [-6.096, -10.175, -13.787], [-7.669, -3.354, -13.969], [-3.573, -8.775, -13.211], [-10.372, -11.336, -13.516], [-4.497, -6.014, -13.286], [-7.049, -5.752, -12.149], [-8.521, -9.075, -12.409], [-5.905, -1.105, -12.487], [-10.228, -5.454, -12.792], [-3.073, -2.102, -11.733], [-5.62, -10.789, -11.234], [-11.427, -10.968, -11.008], [-8.581, -2.315, -10.997], [-4.315, -6.316, -10.427], [-2.143, -0.084, -10.06], [-2.194, -4.229, -10.016], [-6.396, -8.496, -10.052], [-10.768, -8.472, -10.156], [-6.455, -4.138, -9.981], [-6.492, -0.278, -9.885], [-8.593, -8.626, -8.538], [-8.587, -12.878, -8.464], [-8.604, -4.479, -8.425], [-4.285, -8.763, -8.381], [-4.306, -4.07, -8.306], [-0.064, -0.121, -8.327], [-8.646, -6.568, -6.862], [-8.646, -2.29, -6.849], [-4.306, -6.445, -6.931], [-4.311, -1.992, -6.803], [-8.642, -10.741, -6.913], [-4.308, -10.884, -6.861], [-6.478, -10.797, -5.344], [-6.478, -6.478, -5.344], [-10.797, -10.797, -5.344], [-2.16, -6.478, -5.344], [-2.16, -2.16, -5.344], [-6.478, -2.16, -5.344], [-6.478, -8.638, -3.818], [-6.478, -4.319, -3.818], [-10.797, -8.638, -3.818], [-2.16, -4.319, -3.818], [-2.16, 0.0, -3.818], [-6.478, 0.0, -3.818], [0.0, 0.0, -2.29], [-4.319, -8.638, -2.29], [-4.319, 0.0, -2.29], [-8.638, -8.638, -2.29], [-8.638, -4.319, -2.29], [-4.319, -4.319, -2.29], [-4.319, -10.797, -0.764], [-4.319, -6.478, -0.764], [-8.638, -10.797, -0.764], [-8.638, -6.478, -0.764], [-8.638, -2.16, -0.764], [-4.319, -2.16, -0.764], [-6.478, -2.16, 0.764], [-10.797, -10.797, 0.764], [-2.16, -2.16, 0.764], [-6.478, -10.797, 0.764], [-6.478, -6.478, 0.764], [-10.797, -6.478, 0.764], [-6.478, 0.0, 2.29], [-10.797, -8.638, 2.29], [-2.16, 0.0, 2.29], [-6.478, -8.638, 2.29], [-6.478, -4.319, 2.29], [-2.16, -4.319, 2.29], [-4.319, -4.319, 3.818], [-4.319, 0.0, 3.818], [-8.638, -4.319, 3.818], [0.0, 0.0, 3.818], [-4.319, -8.638, 3.818], [-8.638, -8.638, 3.818], [-4.319, -2.16, 5.344], [-8.638, -10.797, 5.344], [-8.638, -2.16, 5.344], [-4.319, -10.797, 5.344], [-4.319, -6.478, 5.344], [-8.638, -6.478, 5.344], [-2.152, -6.46, 6.872], [-2.157, -2.211, 6.87], [-6.497, -6.519, 6.911], [-6.484, -2.193, 6.84], [-10.812, -10.772, 6.839], [-6.442, -10.686, 6.919], [-10.908, -8.648, 8.353], [-6.536, -4.29, 8.41], [-2.159, -0.012, 8.398], [-10.652, -12.954, 8.408], [-2.264, -4.317, 8.477], [-6.314, -8.609, 8.598], [-4.487, -5.654, 9.814], [-8.732, -8.92, 9.792], [-8.524, -11.896, 9.848], [-12.893, -12.921, 9.85], [-8.685, -4.775, 9.958], [-3.97, -8.622, 10.488], [-5.894, -2.105, 10.486], [-2.561, -2.351, 10.716], [-8.506, -2.278, 11.424], [-4.088, -11.016, 11.639], [-9.361, -7.04, 11.895], [-6.788, -10.04, 12.104], [-4.586, -4.082, 12.235], [-3.705, -0.042, 12.261], [-10.182, -11.089, 13.016], [-7.381, -4.489, 13.004], [-3.872, -6.65, 13.383], [-0.661, -0.283, 13.338], [-6.949, -7.442, 13.515], [-4.225, -2.06, 14.333], [-8.367, -9.401, 14.591], [-9.398, -6.752, 15.174], [-10.425, -12.575, 15.566], [-2.386, -4.222, 15.618], [-4.255, -11.202, 15.385], [-1.619, -1.303, 15.798], [-3.399, -7.439, 16.356], [-5.877, -2.031, 16.976], [-5.16, -5.056, 16.766], [-7.419, -11.866, 15.944], [-10.56, -9.842, 16.904], [-8.443, -3.386, 16.755], [-5.856, -8.737, 15.916], [-3.105, -2.357, 18.044], [-1.908, -5.834, 18.386], [0.338, -0.017, 17.766], [-7.592, -6.726, 17.542], [-4.897, 0.41, 18.229], [-1.919, -8.553, 20.07], [-0.438, -2.412, 19.561], [-7.845, -9.225, 19.314], [-6.091, -2.218, 20.19], [-4.598, -7.814, 19.098], [-2.46, 0.442, 20.156], [-7.291, -5.531, 20.055], [-10.139, -11.601, 20.736], [-3.817, -9.483, 22.322], [-2.33, -3.264, 21.661]]}}], "notes_on_the_results": {"notes": ["in cell 1 the two interfaces together are rich in the semiconductor's anions, as the search could choose among a face's endings and add atoms; a real contact with fewer to draw on could have another barrier", "at electron barriers under 0.11 eV the Fermi level is inside r²SCAN's own conduction band, whose electrons may hold the barrier up", "in its cell the two crystals have mixed, so the interface isn't abrupt: the barrier there is that of the mixed layer found, and not of the contact's own crystal and face, and the interface energy includes the heat of that reaction, as far as this thin cell and short search let it go", "the search could add or remove atoms at the chemical potentials given, as if from a reservoir, and the interface energy includes what that gained; had the two crystals been their only source, with pure elements left over, the same cells would give −1.42 J/m², or less if those elements reacted in turn", "in cell 1 the thin contact has sheared, changed its structure or lost its order, as most atoms in its middle have left its crystal's sites, and the interface energy includes what that gained"]}, "run_times": ["structure search with the learned potential PET-MAD (153 atoms): 763 s on 16 vCPUs (AMD EPYC).", "r²SCAN relaxation in our DFT code (153 atoms): 195 s on 60 vCPUs (Intel Xeon).", "r²SCAN single point in our DFT code (153 atoms): 306 s on 60 vCPUs (AMD EPYC)."]}